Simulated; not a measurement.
{"formula": "Sr3Pd4Zn4", "space_group": "Immm", "property": "optical response and colour of a metal", "method": {"name": "r²SCAN", "program": "dft", "known_error": "In our tests on 21 metals, its reflectance near 633 nm missed the measured one by 4 percentage points in the median, but by 19 to 28 in copper, TiN and AuAl₂, and in an earlier test by 38 in VN."}, "notes": ["The spectrum is that of independent particles, without local fields or spin–orbit coupling. The free electrons' damping isn't calculated, but taken as 0.1 eV. The transitions between bands are smeared by 0.1 eV, and their lifetimes, which would smooth peaks and dips, are left out.", "A reflectance is a flat surface's at normal incidence, and the colour is that of its mirror reflection in daylight. They and ε are means over polarisations. The film is free-standing and has that mean ε, and the sunlight is AM1.5G. The sphere is far smaller than the wavelength, and a value for a range is a mean over photon energy.", "The lowest plasmon is taken as the first energy at which ε₁ rises through zero with an ε₂ under 2, or under 5 if that zero is sharp. The strongest peak of energy loss can lie far higher."], "structure": {"cell": {"a": 4.33, "b": 4.346, "c": 25.871}, "sites": [["Sr", "2a", 0, 0, 0], ["Sr", "4j", 0.5, 0, 0.3518], ["Pd", "4i", 0, 0, 0.4479], ["Pd", "4j", 0.5, 0, 0.198], ["Zn", "4i", 0, 0, 0.25], ["Zn", "4j", 0.5, 0, 0.1002]], "relaxed_in": "r²SCAN", "starting_structure": "a calculated one from the Alexandria database"}, "values": {"unscreened_plasma_energy_of_free_electrons_eV": 4.21, "least_unscreened_plasma_energy_over_polarisations_eV": 3.6, "polarisation_of_plasmon_and_onset": "along b", "lowest_plasmon_eV": 6.62, "interband_onset_eV": null, "reflectance_percent": {"450 nm": 50, "550 nm": 63, "633 nm": 61, "650 nm": 61}, "permittivity_at_633_nm": {"ε1": -7.8, "ε2": 14}, "interband_ε2": {"0.5 eV": 75, "0.75 eV": 33, "1 eV": 27, "1.25 eV": 23, "1.5 eV": 16, "2 eV": 13, "3 eV": 7.1, "5 eV": 2.8}, "plasmonic_quality_−ε1/ε2_at_633_nm": 0.58, "colour_CIELAB": {"L*": 83, "a*": -4, "b*": 10, "C*": 10}, "sunlight_absorbed_by_an_opaque_piece_percent": 36, "daylight_through_a_10_nm_film_percent": 36, "width_of_hyperbolic_range_eV": 0.0, "absorption_of_a_small_sphere_in_water_um2_per_um3": {"400 to 700 nm": 29, "700 to 1350 nm": 6.4}, "mean_interband_ε2_from_800_to_2500_nm": 31}, "ground_state": {"method": "r²SCAN", "program": "dft", "energy_above_hull_meV_per_atom": 25, "magnetic_order": "none"}, "notes_on_the_results": {"notes": ["The free electrons' plasma energy is 4.21 eV (3.6 along a, 4.7 along b and 4.2 along c). The plasmon is given for light polarised along b, where the crystal conducts best. With the transitions between bands, the lowest plasmon lies at 6.62 eV, where that polarisation's ε₁ rises through zero and ε₂, with the free electrons' part, is 1.5. By axis, the lowest plasmons are: none under 8 eV (a zero at 5.27 eV is too damped) along a, 6.62 eV along b and 6.58 eV along c.", "For light polarised along b, the ε₂ of the transitions between bands is already over 1 at 0.3 eV, the lowest energy that is looked at, so no onset is given. A clear window, in which it stays under 1 just above the plasmon, is looked for only where the plasmon lies under 5 eV.", "At 633 nm, by axis, ε is −1.9 + 14i along a, −8.9 + 13i along b and −13 + 14i along c. Depending on the polarisation, it reflects 50% along a, 64% along b and 70% along c, a contrast of 19 points by the unrounded values.", "Between 0.5 and 5 eV, a small sphere of it in water absorbs with its most prominent peak at 4.98 eV, where its cross-section for each volume is 139 μm² per μm³ and ε is −2.2 + 2.4i for the polarisation that absorbs most. The sphere's plasmon needs ε₁ near −3.5 and a small ε₂.", "From 6.22 eV to 6.62 eV, ε₁ is negative for one polarisation and positive for another, and that is the widest of several such stretches. But to count as hyperbolic it has to be larger in size than ε₂ in both, and no such range is 0.05 eV wide. Within that stretch it comes nearest at 6.46 eV, where ε is 0.25 + 2.3i along a, −0.12 + 1.5i along b and −0.16 + 1.5i along c."]}, "run_times": {"this_property": ["r²SCAN single point with independent-particle optics (11 atoms, 240 k-points, 181 bands, k·p interpolation between the k-points): 3.9 min on 4 vCPUs (AMD EPYC)."]}}